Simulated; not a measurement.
{"formula": "Ag2In2TeSe3", "space_group": "C2", "property": "doping limits", "method": {"name": "r²SCAN+rVV10 supercells of the charged native defects, at one k-point, corrected for their size, and set against HSE06's band edges", "program": "VASP 6.6.1, with our DFT code for the band edges and the permittivity, and pydefect 0.10.1 for the correction", "known_error": "Where two crystals' limits differed by 0.75 eV or more, the one with the lower value had reached the higher measured carrier density in 26 of 26 p-type pairs, mostly against three oxides, and 36 of 47 n-type ones, and in wide gaps the limits can be too hopeful by 0.7 eV or more."}, "notes": ["A limit is the Fermi level at which the first of these native defects costs nothing, and says nothing of whether a dopant dissolves or is shallow.", "The remaining notes are on the crystal's structure and ground state.", "r²SCAN+rVV10 puts Cu's and Ag's filled d levels too high, so such a compound's gap is typically 0.6 to 1.1 eV too narrow, and can close."], "caution": "Some of these results are doubtful; see the notes after them.", "values": {"host_band_gap_eV": 0.93, "p_type_limit_above_valence_band_eV": 0.14, "n_type_limit_below_conduction_band_eV": -0.07, "growth_for_these_limits": "the best for each doping"}, "structure": {"cell": {"a": 13.485, "b": 6.165, "c": 6.248, "beta": 116.81}, "sites": [["Ag", "4c", 0.1331, 0, 0.8679], ["In", "4c", 0.1272, 0.5196, 0.3848], ["Te", "2a", 0, 0.2526, 0], ["Se", "2b", 0, 0.7603, 0.5], ["Se", "4c", 0.2507, 0.2659, 0.7412]], "relaxed_in": "r²SCAN+rVV10", "starting_structure": "a calculated one from the Open Quantum Materials Database"}, "ground_state": {"method": "r²SCAN+rVV10", "program": "our DFT code", "energy_above_hull_meV_per_atom": 8, "magnetic_order": "none"}, "notes_on_the_results": {"notes": ["The limits are from vacancies of Ag, In, Te and Se; interstitial Ag, In, Te and Se; the antisites Se on Ag, Se on In, Te on Ag, Te on In, Ag on Se, Ag on Te, In on Se, In on Te, In on Ag and Ag on In. Net charges are in brackets, with any spin. With its electrons paired, each is taken at its usual charges, or, if it has none, at growing charges of both signs, up to one that is too great for it, and beyond 4 only as far as its ions' full charges lead. Unpaired electrons are tried where one of those states has a level for them. A listed state needn't be the defect's stable one anywhere in the gap, and at a high charge may include carriers that the host traps beside it. The supercell has 48 atoms, and its images lie 11.5 Å apart. There, at one mean-value k-point, away from Γ, VASP relaxed 108 defect structures with PBEsol, and then, with r²SCAN+rVV10, each defect's best at each charge that it held. A relaxation stops, often at its first step in the second functional, once it is predicted to gain under 4 meV more in the first or 8 meV in the second, and that gain is counted. One that runs out of steps may have up to 50 meV left. The size correction (after Kumagai and Oba) uses a static permittivity of 10.2 to 10.9 by axis, from our DFT code's perturbation theory with r²SCAN. That functional gives this crystal a direct gap of only 0.44 eV, so the permittivity is a rough one, from a coarse k-mesh that avoids the points of high symmetry.", "Aligned by the mean electrostatic potential, HSE06's valence-band top lies 0.32 eV below r²SCAN+rVV10's, and its conduction-band bottom 0.22 eV above r²SCAN+rVV10's, whose gap is 0.39 eV with the supercell's settings. These values leave out spin–orbit coupling, which narrows the ground state's gap by 0.08 eV. The chemical potentials are bounded by the crystal's competing phases, calculated in our DFT code with r²SCAN+rVV10 at 0 K. Any lower form of its own formula is ignored. These energies put the crystal 8 meV per atom above its competing phases of other formulas, which is within the functional's error, so it is taken as level with them, which narrows the chemical potentials' range or fixes them.", "p-type limit: 0.14 eV, counted from the valence-band top into the gap. With the Fermi level there, In on Ag (2+) costs nothing. By HSE06's edges that is too near the edge to tell whether p-type doping is hindered. This is with chemical potentials, counted from the elements at 0 K, of −0.12 eV for Ag, −1.18 eV for In, 0.00 eV for Te and −0.35 eV for Se, in equilibrium with elemental Te, solid AgInTe₂ from the Materials Project, solid Ag₂Te from our own calculations and solid AgIn₅Se₈ (structure by analogy). The limit depends on how stable solid Ag₂Te really is, for which only a predicted structure was used.", "In that growth, with the Fermi level at the valence-band top, the formation energies, in the order in which the donors would pin it, are −0.29 eV for In on Ag (2+), 0.32 eV for interstitial Ag (+), 1.56 eV for interstitial In (3+), 1.76 eV for Te on Ag (3+), 1.37 eV for Te on Ag (2+, spin 1/2), 1.46 eV for the Se vacancy (2+), 1.66 eV for the Te vacancy (2+), 2.60 eV for Ag on Te (3+), 1.75 eV for interstitial In (2+, spin 1/2), 2.67 eV for In on Te (3+), 0.90 eV for In on Ag (+, spin 1/2), 0.97 eV for Te on Ag (+), 3.10 eV for In on Se (3+), 1.18 eV for Te on In (+), 2.59 eV for In on Se (2+, spin 1/2), 2.63 eV for Ag on Te (2+, spin 1/2), 2.70 eV for In on Te (2+, spin 1/2), 1.39 eV for Se on Ag (+), 1.58 eV for Ag on Se (+), 1.78 eV for Ag on Te (+), 1.99 eV for Se on In (+), 2.00 eV for interstitial In (+), 2.31 eV for In on Se (+), 2.36 eV for In on Te (+) and 2.65 eV for the Te vacancy (+, spin 1/2). Where a defect costs more at a greater charge, by these energies it never takes that charge with the Fermi level in the gap. In on Ag (2+) has 3 Se at 2.63 Å and 1 Te at 2.77 Å, where Ag had 3 Se at 2.64 Å and 1 Te at 2.77 Å.", "n-type limit: −0.07 eV, counted from the conduction-band bottom into the gap, and so inside the band. Only with the Fermi level there would the Ag vacancy (−) cost nothing. By HSE06's edges that is too near the edge to tell whether n-type doping is hindered. This is with chemical potentials, counted from the elements at 0 K, of 0.00 eV for Ag, −0.81 eV for In, −0.25 eV for Te and −0.60 eV for Se, in equilibrium with elemental Ag, solid AgInTe₂ from the Materials Project, solid Ag₂Te from our own calculations and solid AgIn₅Se₈ (structure by analogy).", "In that growth, with the Fermi level at the conduction-band bottom, the formation energies, in the order in which the acceptors would pin it, are 0.07 eV for the Ag vacancy (−), 1.08 eV for Ag on In (2−), 2.15 eV for the In vacancy (3−), 1.80 eV for the Se vacancy (2−), 1.97 eV for the Te vacancy (2−), 2.23 eV for the In vacancy (2−, spin 1/2), 2.71 eV for interstitial Se (2−), 1.40 eV for the Se vacancy (−, spin 1/2), 4.22 eV for Ag on Se (3−), 1.44 eV for Ag on In (−, spin 1/2), 4.34 eV for Ag on Te (3−), 3.01 eV for Ag on Se (2−, spin 1/2), 1.77 eV for Ag on Se (−), 5.34 eV for In on Te (3−), 3.91 eV for In on Te (2−, spin 1/2), 2.06 eV for the Te vacancy (−, spin 1/2), 2.17 eV for Ag on Te (−), 2.28 eV for interstitial Se (−, spin 1/2), 2.70 eV for In on Se (−) and 2.70 eV for In on Te (−). Where a defect costs more at a greater charge, by these energies it never takes that charge with the Fermi level in the gap. For interstitial Te (2−) there is only a rough estimate from PBEsol, by which it would pin the Fermi level later. Around the Ag vacancy (−), its 3 nearest Se (at first 2.64 Å away) move about 0.2 Å inwards, and its nearest Te (at first 2.77 Å away) moves about 0.35 Å inwards.", "Se on Ag (3+), Se on Ag (2+), Se on In (3+), Se on In (2+), Te on In (3+), Te on In (2+), Ag on Se (3+), Ag on Se (2+), In on Se (5+), In on Se (4+), In on Te (5+) and In on Te (4+) are left out, since each doesn't hold that charge here, and takes electrons from the valence band or from distant atoms. Ag on Te (2−), In on Se (3−) and In on Se (2−) are left out, since each doesn't hold that charge here, and gives electrons to the conduction band or to distant atoms. Whether a defect holds a charge was tested only in PBEsol or r²SCAN, so a state that is left out might be held with the Fermi level between r²SCAN's band edge and HSE06's. Both limits lie beyond r²SCAN's own band edges, so such a state could pin the Fermi level sooner. A hole or an electron in a wide orbital that is made of a band's own states is taken to move with that band's edge from r²SCAN to HSE06. The formation energies above include that change, which is 0.22 eV for the Te vacancy (+, spin 1/2), 0.32 eV for Te on Ag (2+, spin 1/2), 0.32 eV for Ag on Te (2+, spin 1/2), 0.64 eV for In on Se (3+), 0.32 eV for In on Se (2+, spin 1/2), 0.22 eV for In on Ag (+, spin 1/2), 0.32 eV for the In vacancy (2−, spin 1/2), 0.43 eV for Ag on Se (3−), 0.22 eV for Ag on Se (2−, spin 1/2), 0.32 eV for Ag on In (−, spin 1/2), 0.43 eV for In on Te (3−) and 0.22 eV for In on Te (2−, spin 1/2)."]}, "run_times": {"this_property": ["Our DFT code, r²SCAN single point, 2 runs (8 atoms): 10 s (36 k-points) and 22 s (180 k-points) on 4 vCPUs (AMD EPYC).", "Our DFT code, r²SCAN single point with band energies (8 atoms, 96 k-points, bands at 180 k-points): 14 s on 16 vCPUs (AMD EPYC).", "Our DFT code, r²SCAN single point with band energies, 3 runs (8 atoms, 96 k-points): from 13 s (bands at 6 k-points) to 16 s (bands at 15 k-points) on 4 vCPUs (AMD EPYC), summing to 43 s.", "Our DFT code, HSE06 single point with band energies (8 atoms, 75 k-points, bands at 1 k-point): 2.5 min on 16 vCPUs (AMD EPYC).", "Our DFT code, HSE06 single point (8 atoms, 75 k-points): 1.9 min on 16 vCPUs (AMD EPYC).", "Our DFT code, r²SCAN single point with band energies (8 atoms, 75 k-points, bands at 4 k-points): 13 s on 4 vCPUs (AMD EPYC).", "Our DFT code, r²SCAN DFPT permittivity and Born charges with their ground state (8 atoms, 32 k-points): 1.9 min on 16 vCPUs (AMD EPYC).", "Our DFT code, r²SCAN DFPT Γ-point phonons with their ground state (8 atoms, 32 k-points): 12 min on 16 vCPUs (AMD EPYC).", "pydefect, finite-size charge corrections, 154 runs: 1 to 3 s each on 4 vCPUs, summing to 5.4 min.", "Its runs, timed or not, include those on the perfect crystal, and any on an element, but not those behind its hull of competing phases."]}}